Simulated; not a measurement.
{"formula": "TiNb2Si2", "space_group": "P4/mbm", "property": "relaxed structure and formation energy", "method": {"name": "r²SCAN", "program": "dft", "known_error": "On alloys and other crystals with few anions or none in our tests, it missed measured formation enthalpies by 0.05 eV per atom and volumes by 1.5% on average. Its competing phases and elements may have used any of our builds. Put on one zero, their energies agreed within 0.13 meV per atom in nine of ten, but about one magnetic run in fifty ended in another state."}, "notes": ["A learned potential took the relaxation's first steps, and DFT finished it. No distortion of lower symmetry was looked for, except any that an order of spins or orbitals brings, so the crystal may be unstable against one.", "The hull is built from a list of measured and predicted phases of these elements, in the same method. Most of those were relaxed by a learned potential and then loosely by DFT, which in a few left the potential's cell as it was.", "In our tests the cohesive energies of 22 transition metals missed by 0.4 eV per atom on average, and a compound carries its elements' errors in proportion.", "The states at the Fermi level are averaged over about 0.1 eV.", "The formation energy is relative to ω-Ti (lower in r²SCAN than its usual form), bcc Nb and diamond Si.", "Our list of phases has no other structure of this formula, so none was compared."], "values": {"formation_energy_eV_per_atom": -0.817, "energy_above_hull_meV_per_atom": 0, "cohesive_energy_eV_per_atom": 6.19, "band_gap_eV": 0.0, "states_at_fermi_level_per_eV_per_atom": 0.24, "unenhanced_sommerfeld_coefficient_mJ_per_K2_per_mol_of_atoms": 0.57, "density_g_per_cm3": 6.2, "volume_Å3_per_atom": 15.53, "magnetic_order": "none", "dimensions_of_bonding": 3, "is_polar": false, "nearest_neighbours_Å": {"Si–Si": 2.4, "Nb–Si": 2.58, "Ti–Si": 2.63}, "neighbours": {"Ti": "4 Si at 2.63 Å, 8 Nb at 3.02 Å and 2 Ti at 3.50 Å", "Nb": "6 Si (2 at 2.58 and 4 at 2.67 Å), 4 Ti at 3.02 Å and 7 Nb (1 at 3.25, 4 at 3.49 and 2 at 3.50 Å)", "Si": "1 Si at 2.40 Å, 6 Nb (2 at 2.58 and 4 at 2.67 Å) and 2 Ti at 2.63 Å"}, "lowest_mixture_of_other_formulas": [{"formula": "TiNb4Si3", "space_group": "I4/mcm", "share_of_atoms": 0.64, "formation_energy_eV_per_atom": -0.801, "structure_is_from": "our own calculations"}, {"formula": "Ti3Nb2Si4", "space_group": "P4_12_12", "share_of_atoms": 0.36, "formation_energy_eV_per_atom": -0.824, "structure_is_by_analogy": true}], "energy_above_that_mixture_meV_per_atom": -8}, "structure": {"cell": {"a": 6.664, "c": 3.497}, "sites": [["Ti", "2a", 0, 0, 0], ["Nb", "4h", 0.1723, 0.6723, 0.5], ["Si", "4g", 0.3729, 0.8729, 0]], "relaxed_in": "r²SCAN", "before_relaxation": {"source": "a calculated one from the Open Quantum Materials Database", "space_group": "P4/mbm", "cell": {"a": 6.684, "c": 3.505}, "sites": [["Ti", "2a", 0, 0, 0], ["Nb", "4h", 0.1722, 0.6722, 0.5], ["Si", "4g", 0.3724, 0.8724, 0]]}}, "notes_on_the_results": {"notes": ["The relaxed crystal is itself among the listed phases, one from OQMD.", "No lower state came from starting with parallel or opposed spins.", "Its electrons could fill whole bands, but these overlap the next by at least 0.71 eV."]}, "run_times": {"relaxation_and_ground_state": ["The learned potential PET-MAD, first guess at the structure, which DFT may not use (10 atoms): 12 s on 4 vCPUs (Intel Xeon).", "r²SCAN single point, 10 runs: from 6 s (10 atoms, 250 k-points, light settings) to 22 s (20 atoms, 108 k-points, spin-polarised, light settings) on 4 vCPUs (AMD EPYC), summing to 2.1 min.", "r²SCAN single point, 2 runs (20 atoms, spin-polarised, light settings): 11 s (5×5×5 k-mesh) and 11 s (108 k-points) on 16 vCPUs (AMD EPYC).", "r²SCAN relaxation (10 atoms, 224 k-points, 5 steps): 12 s on 4 vCPUs (AMD EPYC).", "r²SCAN single point with band energies, 2 runs (10 atoms, 300 k-points): 6 s (bands at 158 k-points) and 11 s (bands at 461 k-points) on 16 vCPUs (AMD EPYC).", "r²SCAN single point with band energies, 2 runs (10 atoms, 300 k-points): 10 s (bands at 16 k-points) and 15 s (bands at 20 k-points) on 4 vCPUs (AMD EPYC).", "Together these used 22 vCPU-minutes."]}}